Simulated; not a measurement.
{"property": "capture of carriers at a defect's level", "host": "α-quartz SiO₂", "formula": "SiO2", "space_group": "P3_221", "defect": "B on a site of Si next to N on a site of O", "symbol": "B_Si–N_O", "level": "(+2/+1)", "method": "Every value is calculated by DFT, and not measured, in our plane-wave PAW DFT code. Each is under its method's name: the screened hybrid HSE06; DD-r²SCAN, which is r²SCAN with a share of 1/ε∞ = 0.417 of unscreened exact exchange; the middle-range hybrid HISS; or plain r²SCAN, whose gap is too narrow. The cell has 144 sites, on r²SCAN's lattice, with one mean-value k-point and smooth cutoffs centred on 510 eV (HSE06 and HISS) and 540 eV (DD-r²SCAN and r²SCAN). Each charge's start came from a search of many sites, shapes and spins in r²SCAN and HSE06, on an earlier build. HSE06 relaxed those starts. To find two states that a downhill path joins, one charge's structure is then given the other charge and relaxed. Each method relaxed both states at those spins, and followed each along the line through the minima, with closed shells kept unpolarised. Lower electronic states were searched for at both minima's structures, and not at the other points. The points take a looser SCF tolerance than the default, which moved a test's energy by under 0.2 meV. Where the carrier leaves its orbital on the defect, the difference of the two curves is extended as a straight line. Levels have Kumagai and Oba's correction (Phys. Rev. B 89, 195205), and count from that method's own band edges. The ions beyond the cell are added, as a second vibration that a point charge displaces, to the relaxation energies, Huang–Rhys factors, light, barriers and cross-sections. Cross-sections follow Alkauskas, Yan and Van de Walle (Phys. Rev. B 90, 075202), on each method's anharmonic curves. All take HSE06's electron–phonon coupling with the bands within 26 meV of the edge, uncorrected for the cell's charge, and a point charge's Sommerfeld factor at HSE06's harmonic mean mass. That analysis is by our own code. There is no spin–orbit coupling, dispersion term, vibrational entropy or narrowing of the gap by vibrations.", "lab_check": {"result": "This kind missed most of the marks that were set before it was compared with measurements. Only its levels passed. The figures are HSE06's, mostly for Si, Ge and GaN, and no gate oxide or silicon nitride was checked.", "levels": "Passed in HSE06 and DD-r²SCAN, and missed in the other two. 55 of 57 were found, and missed by 0.13 eV on average (10% of the gap), and by up to 0.67. DD-r²SCAN's missed by 0.13, HISS's by 0.18 and r²SCAN's by 0.28. Differences within a host missed by 0.14 eV, which is 90% of their mean size, though those over 0.2 eV had the right sign in 93% of pairs. The only three in oxides (Ga₂O₃ and ZnO) were all about 0.4 eV too shallow (34 to 71% of their depth). HSE06's gaps of GaN and AlN are 8% too narrow, and the other hybrids' 5 to 16% too wide. Oxides' gaps may be further off.", "relaxation_energies": "Missed. 20 were too large by 0.17 eV on average (53% of the measured mean), as an offset and not a factor, and the other hybrids' were larger still. In GaN about 0.07 eV of that comes from how the measured ones are defined. Changes within a host were good to 28%, and those over 0.1 eV had the right sign in 96% of pairs. Ten phonon energies were 37% too low, largely as they leave out the ions beyond the cell.", "light": "Missed. All 16 energies were too low, by 0.45 eV on average (17%; DD-r²SCAN's missed by 12% and HISS's by 11%) and by up to 1.3 in ZnO, though changes over 0.2 eV within a host all had the right sign. Ten widths in GaN were within 11% on average, but their order was unreliable.", "cross_sections": "Missed badly. 30 of 44 got a value. The 16 that release under three times their relaxation energy were off by a median factor of 10, and by up to 10⁵. The other 14 were off by a median factor of about 6,000, and by up to 10¹⁰ or more, nearly all too low, as were all 7 at attractive centres.", "barriers": "Missed. The cross-sections' own had a value for only 11, which missed by 0.02 eV on average, or as much as their size. Of the 16 classical barriers on the curves, 8 were under 0.1 eV, and the rest were 0.12 to 2.3 eV. So a high barrier or a small cross-section here doesn't show that the real capture is slow."}, "known_error": "A random sample, of 69 levels of 25 defects, was repeated in HSE06 in a cell about twice as large, at one k-point. In gaps over 2 eV the levels moved by 0.3% of the gap on average, the relaxation energies by 1.5% of their mean and the barriers by 5% of theirs. In narrower gaps those were 1.3%, 7% and 27%, the last mostly in a few cases. Cross-sections typically moved under twofold, but at worst by over 10⁵ (in Ge). By the later, fuller set of those repeats, about one in nine distances between the minima, and one in seven Huang–Rhys factors, moved by 10% or more. Searching 26 crossings in all coordinates changed their barriers by about 20% of their mean, and lowered 5 by over 0.1 eV. In a small cell, VASP's HSE06 repeated 172 sums of the two relaxation energies to 0.3% of their mean in the wider gaps, and to 0.5% in the narrower. In one more it ended in another electronic state, and was 55% higher. A barrier that rests on an extended curve is rough. Searching 61 defects again, with three times the random moves, found a lower state at 7 of their 183 stable charges (4%).", "definitions": "Q is the mass-weighted distance along the straight line from the higher charge's minimum (x = 0) to the lower's (x = 1). A charge's relaxation energy is its energy at the other's structure above its own minimum. Its phonon energy is from the cell's curvature along Q about that minimum, and its Huang–Rhys factor counts the phonons in its relaxation. A barrier on the curves is the least classical energy at which the two states meet, with the carrier at its band's edge. Tunnelling or a crossing off the line can make a real activation energy far lower, and a repulsive centre's field adds to it. Marcus's is (released − λ)²/4λ, for the mean relaxation energy λ, where the two are within twofold. A capture is inverted if it releases more than the final charge's relaxation energy. Light's energies are vertical ones, between the level and that band's edge. They're given where they lie in the gap and both charges keep the carrier on the defect, and don't show that it glows. A width is at half height, for a Gaussian. It takes one vibration along the line for all those in the cell, and so is narrower than they would give wherever soft and stiff ones both take part. A cross-section is for direct capture by many phonons alone, into one final structure, and is the coefficient over √(3kT/m), with the density-of-states mass. It leaves out capture through excited or hydrogen-like states, other vibrations, Auger capture and light, so a real one can be far larger. The carrier is taken to be in its band, though many oxides trap holes by themselves. A host's atom between the sites, with an empty site beside it, has sometimes just swung aside by about 1 Å, with its bonds whole. A small v is a vacancy.", "notes_with_values_in_HSE06_unless_they_name_another_method": ["Some of these results are doubtful; see the notes after them."], "band_gap_eV": {"HSE06": 7.82, "DD-r²SCAN": 10.58, "HISS": 8.97, "r²SCAN": 6.61}, "level_above_valence_band_eV": {"HSE06": 0.15, "DD-r²SCAN": 1.58, "HISS": 0.65, "r²SCAN": -0.74}, "distance_between_the_minima_u½Å": {"HSE06": 6.84, "DD-r²SCAN": 7.84, "HISS": 7.21, "r²SCAN": 6.62}, "longest_move_of_an_atom_Å": {"HSE06": 0.62, "DD-r²SCAN": 0.69, "HISS": 0.64, "r²SCAN": 0.6}, "part_of_each_relaxation_energy_from_ions_beyond_the_cell_eV": 0.33, "states": [{"charge": 2, "net_spin_μB": 0, "structure_in_HSE06": "One N lies 0.85 Å from a 2-fold site of O, with 1 O at 1.19 Å, 1 B at 1.60 Å and 1 Si at 1.97 Å. One B lies 0.63 Å from a 4-fold site of Si, with 2 O at 1.31 Å and 1 N at 1.60 Å. Those two atoms are 1.60 Å apart. Of the host's other atoms, these have drawn apart: Si–O from 1.61 to 2.77 Å.", "relaxation_energy_eV": {"HSE06": 1.55, "DD-r²SCAN": 2.17, "HISS": 1.97, "r²SCAN": 0.8}, "phonon_energy_meV": {"HSE06": 17, "DD-r²SCAN": 17, "HISS": 18, "r²SCAN": 15}, "Huang_Rhys_factor": {"HSE06": 73.0, "DD-r²SCAN": 110.0, "HISS": 95.0, "r²SCAN": 33.0}}, {"charge": 1, "net_spin_μB": 1, "structure_in_HSE06": "One N lies between the sites, with 1 O at 1.32 Å, 1 B at 1.54 Å and 1 Si at 1.89 Å. One B lies 0.54 Å from a 4-fold site of Si, with 2 O at 1.33 Å and 1 N at 1.54 Å. A 2-fold site of O is empty, 1.18 Å from the N and 1.87 Å from the B. Those two atoms are 1.54 Å apart.", "relaxation_energy_eV": {"HSE06": 2.79, "DD-r²SCAN": 3.01, "HISS": 2.96, "r²SCAN": 2.63}, "phonon_energy_meV": {"HSE06": 42, "DD-r²SCAN": 43, "HISS": 43, "r²SCAN": 41}, "Huang_Rhys_factor": {"HSE06": 61.0, "DD-r²SCAN": 65.0, "HISS": 64.0, "r²SCAN": 59.0}}], "electron_capture": {"reaction": "B_Si–N_O(+2) + e⁻ → B_Si–N_O(+1)", "centre": "attractive", "energy_released_eV": {"HSE06": 7.67, "DD-r²SCAN": 9.0, "HISS": 8.32, "r²SCAN": 7.35}, "barrier_rests_on_an_extended_curve_in": "HSE06, DD-r²SCAN and HISS", "barrier_on_the_curves_eV": {"HSE06": "over 2.5", "DD-r²SCAN": "over 2.5", "HISS": "over 2.5", "r²SCAN": "not found, as the level stops moving"}, "Marcus's_barrier_eV": {"HSE06": "over 2.5", "DD-r²SCAN": "over 2.5", "HISS": "over 2.5"}, "emitted_light_eV": {"HSE06": 4.88, "DD-r²SCAN": 5.99, "HISS": 5.37, "r²SCAN": 4.72}, "its_width_at_0_K_eV": {"HSE06": 0.6, "DD-r²SCAN": 0.58, "HISS": 0.59, "r²SCAN": 0.6}, "doubts_on_the_cross_section": "An attractive centre often captures much faster through its hydrogen-like states.", "direct_multiphonon_cross_section_at_300_K_cm²": {"HSE06": "under 1e-24", "DD-r²SCAN": "under 1e-24", "HISS": "under 1e-24"}, "in_HSE06": {"coupling_eV_per_u½Å": 0.02, "coupling_taken_at": "B_Si–N_O(+1)", "Sommerfeld_factor_at_300_K": 51.0}}, "hole_capture": {"reaction": "B_Si–N_O(+1) + h⁺ → B_Si–N_O(+2)", "centre": "repulsive", "energy_released_eV": {"HSE06": 0.15, "DD-r²SCAN": 1.58, "HISS": 0.65, "r²SCAN": -0.74}, "barrier_on_the_curves_eV": {"DD-r²SCAN": 0.08}, "Marcus's_barrier_eV": {"HSE06": 0.47, "DD-r²SCAN": 0.1, "HISS": 0.33}, "absorbed_light_that_frees_the_carrier_eV": {"HSE06": 2.94, "DD-r²SCAN": 4.59, "HISS": 3.61, "r²SCAN": 1.89}, "doubts_on_the_cross_section": "In DD-r²SCAN the curves cross close to the minimum at which the coupling was taken, where a coupling that is linear in the move vanishes, so the cross-section may be off tenfold or more, mostly by being too small. A point charge overstates the repulsion of so heavy or weakly screened a carrier.", "direct_multiphonon_cross_section_at_300_K_cm²": {"HSE06": "under 1e-24", "DD-r²SCAN": "under 1e-24", "HISS": "under 1e-24", "r²SCAN": "under 1e-24"}, "in_HSE06": {"coupling_eV_per_u½Å": 0.068, "coupling_taken_at": "B_Si–N_O(+1)", "Sommerfeld_factor_at_300_K": 4.2e-10}}, "agreement_between_methods": {"the_level_lies": {"in the gap's lower half": "HSE06, DD-r²SCAN and HISS", "outside the gap": "r²SCAN"}, "the_lower_barrier_on_the_curves_is": {"the hole's": "HSE06, DD-r²SCAN and HISS"}, "the_electron's_capture_is": {"inverted": "HSE06, DD-r²SCAN, HISS and r²SCAN"}, "the_hole's_capture_is": {"not inverted": "HSE06, DD-r²SCAN, HISS and r²SCAN"}, "range_of_λ_among_the_hybrids_as_percent_of_its_mean": 17}, "atoms_in_HSE06": {"orbital_that_takes_the_carrier": "By Löwdin's projections at x = 0.5 and one k-point, which can make like atoms differ, it has 51% on N1 (mostly p) and 38% on O1 (mostly p), and 0% on the half of the atoms that is furthest from the defect.", "bonds_and_near_distances_that_change_most_Å_from_+2_to_+1": ["Si2–O1 2.774 → 1.760", "O1–N1 1.195 → 1.319", "N1–Si1 1.970 → 1.890", "N1–B1 1.600 → 1.538", "Si2–O5 1.541 → 1.589", "Si2–O4 1.559 → 1.603"], "columns": "atom | place at x = 0, in Å from the defect's middle | move to x = 1, in Å | moments at x = 0 and 1, in μB | Bader charges likewise", "nearest_atoms": ["N1 | 0.26 0.09 -0.75 | -0.32 0.04 -0.04 | 0.00 0.58 | -0.40 -0.77", "B1 | -0.26 -0.09 0.75 | -0.16 0.03 -0.06 | 0.00 0.02 | 2.39 2.40", "O1 | -0.68 0.24 -1.47 | -0.43 0.29 -0.01 | 0.00 0.27 | -0.40 -0.87", "O2 | -0.84 -1.26 0.93 | -0.11 0.01 0.03 | 0.00 0.01 | -1.63 -1.63", "O3 | -0.24 1.03 1.44 | -0.06 -0.02 0.03 | 0.00 0.02 | -1.63 -1.64", "Si1 | 1.95 0.36 -1.73 | -0.33 -0.07 0.08 | 0.00 0.03 | 3.29 3.30", "Si2 | -3.43 0.15 -1.85 | 0.59 0.11 0.14 | 0.00 0.02 | 3.28 3.33", "O4 | -3.95 -0.23 -0.44 | 0.22 0.13 0.00 | 0.00 0.00 | -1.65 -1.67", "O5 | -2.88 -0.92 -2.81 | 0.05 0.00 0.03 | 0.00 0.01 | -1.65 -1.66", "O6 | 5.69 -0.12 -0.65 | -0.34 0.07 -0.26 | 0.00 0.00 | -1.68 -1.68"]}, "curves_in_HSE06": {"columns": "x | Q in u½Å | the cell's energy in eV above its own minimum, of B_Si–N_O(+2) | of B_Si–N_O(+1). Brackets mark a point that the curve leaves out, as one charge's electrons are changing their state there or before it, and a dash one that wasn't obtained.", "points": ["-1.04 | -7.11 | 2.615 | –", "-0.79 | -5.41 | 1.421 | (5.364)", "-0.55 | -3.75 | 0.630 | 4.431", "-0.30 | -2.08 | 0.177 | 3.452", "0.00 | 0.00 | 0.000 | 2.457", "0.17 | 1.14 | 0.044 | 1.968", "0.33 | 2.28 | 0.163 | 1.493", "0.50 | 3.42 | 0.342 | 1.024", "0.67 | 4.56 | 0.570 | 0.570", "0.83 | 5.70 | 0.848 | 0.183", "1.00 | 6.84 | 1.222 | 0.000", "1.16 | 7.91 | (1.866) | 0.285", "1.22 | 8.34 | (2.306) | 0.632", "1.31 | 8.93 | (3.206) | 1.455", "1.38 | 9.46 | (4.442) | 2.669"]}, "host_crystal": {"primitive_cell_Å": ["4.9192 0.0000 0.0000", "-2.4596 4.2602 0.0000", "0.0000 0.0000 5.4160"], "supercell_matrix": [[-2, 1, 0], [-2, -3, 0], [2, 1, 2]], "nearest_image_Å": 13, "means_over_directions_in_r²SCAN": {"optical_permittivity": 2.4, "static_permittivity": 4.5, "mean_longitudinal_optical_phonon_meV": 124}, "masses_of_one_band_and_valley_in_HSE06": {"electron": {"density_of_states": 0.49, "harmonic_mean": 0.49}, "hole": {"density_of_states": 4.2, "harmonic_mean": 3.0}}}, "notes_on_the_results": {"notes_with_values_in_HSE06_unless_they_name_another_method": ["This B_Si–N_O(+2) lies 0.35 eV above the lowest that was found at that charge, and so is metastable. The level between the two charges' lowest states is at 0.50 eV from the valence band's edge.", "The search for starts, in HSE06 or r²SCAN, met a state well under its own lowest B_Si–N_O(+2), at this charge or another, in which the host had rearranged further or another defect had formed. That state wasn't taken as a start.", "At the other charge's structure B_Si–N_O(+2) has a lower electronic state than the one whose values are given: by 0.20 eV in HSE06 (net spin 0 μB), 0.11 eV in HISS (net spin 0 μB) and 0.26 eV in r²SCAN (net spin 0 μB).", "In B_Si–N_O(+1), N has left its site.", "In HSE06, DD-r²SCAN and HISS an atom moves by over 0.6 Å, so one straight vibration describes the change only roughly.", "In r²SCAN the level lies outside the gap, so one of the two charges would give up its carrier to a band.", "In r²SCAN the level stops moving along the line before it reaches the conduction band. An excited state, which an extended curve may follow, or other motions could still take it there, so this doesn't show that electrons are captured slowly.", "In r²SCAN the relaxation energy of B_Si–N_O(+2) is from a calculated point that the curves leave out, where the carrier has partly spread. The extended curve passes above it, at 0.89 eV, since the spreading lowers that point and the extension can overshoot.", "A level that involves a strongly relaxed state can depend on the cell. "]}, "run_times": ["HSE06 relaxation and search for lower electronic states in our DFT code, 3 runs (144 atoms): 30 to 35 s each on one H100.", "HSE06 in our DFT code: both charges' relaxations, the points of both curves, and the searches for lower electronic states (144 atoms): 175 s on one H100.", "HSE06 relaxation of the perfect supercell, and band edges in the primitive cell, in our DFT code (144 atoms): 15 s on one H200.", "HSE06 electron–phonon couplings with the band edges in our DFT code (144 atoms): 131 s on one H100.", "DD-r²SCAN in our DFT code: both charges' relaxations, the points of both curves, and the searches for lower electronic states (144 atoms): 350 s on one H100.", "DD-r²SCAN relaxation of the perfect supercell, and band edges in the primitive cell, in our DFT code (144 atoms): 14 s on one H200.", "HISS in our DFT code: both charges' relaxations, the points of both curves, and the searches for lower electronic states (144 atoms): 218 s on one H100.", "HISS relaxation of the perfect supercell, and band edges in the primitive cell, in our DFT code (144 atoms): 24 s on one H200.", "r²SCAN in our DFT code: both charges' relaxations, the points of both curves, and the searches for lower electronic states (144 atoms): 663 s on 32 vCPUs (Intel Xeon 6975P-C).", "r²SCAN relaxation of the perfect supercell, and band edges in the primitive cell, in our DFT code (144 atoms): 10 s on 32 vCPUs (AMD EPYC)."]}